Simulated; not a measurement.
{"formula": "La8RuIrPd2", "space_group": "P2/m", "property": "relaxed structure and formation energy", "method": {"name": "r²SCAN", "program": "dft", "known_error": "On alloys and other crystals with few anions or none in our tests, it missed measured formation enthalpies by 0.05 eV per atom and volumes by 1.5% on average. Its competing phases and elements may have used any of our builds. Put on one zero, their energies agreed within 0.13 meV per atom in nine of ten, but about one magnetic run in fifty ended in another state."}, "notes": ["A learned potential took the relaxation's first steps, and DFT finished it. No distortion of lower symmetry was looked for, except any that an order of spins or orbitals brings, so the crystal may be unstable against one.", "The values with spin–orbit coupling rest on a further run, with no atom moved. All the others leave it out.", "The hull is built from a list of measured and predicted phases of these elements, in the same method. Most of those were relaxed by a learned potential and then loosely by DFT, which in a few left the potential's cell as it was.", "In our tests the cohesive energies of 22 transition metals missed by 0.4 eV per atom on average, and a compound carries its elements' errors in proportion.", "The states at the Fermi level are averaged over about 0.1 eV.", "A label such as La1 counts that element's sites, in the structure's order.", "Our list of phases has no other structure of this formula, so none was compared."], "values": {"formation_energy_eV_per_atom": -0.491, "energy_above_hull_meV_per_atom": 65, "cohesive_energy_eV_per_atom": 4.91, "band_gap_eV": 0.0, "states_at_fermi_level_per_eV_per_atom": 0.83, "unenhanced_sommerfeld_coefficient_mJ_per_K2_per_mol_of_atoms": 1.97, "density_g_per_cm3": 6.9, "volume_Å3_per_atom": 32.45, "magnetic_order": "none", "formation_energy_with_spin_orbit_eV_per_atom": -0.485, "band_gap_with_spin_orbit_eV": 0.0, "states_at_fermi_level_with_spin_orbit_per_eV_per_atom": 0.83, "dimensions_of_bonding": 3, "is_polar": false, "nearest_neighbours_Å": {"La–Ru": 2.84, "La–Ir": 2.87, "La–Pd": 2.9}, "neighbours": {"La1": "1 Ru at 2.86 Å, 2 Pd at 2.91 Å and 6 La at 3.76 to 3.84 Å", "La2": "1 Ir at 2.87 Å, 2 Pd at 2.90 Å and 6 La at 3.76 to 3.88 Å", "La3": "1 Ru at 2.84 Å, 1 Ir at 2.89 Å, 1 Pd at 3.23 Å and 6 La at 3.64 to 3.96 Å", "Ru": "6 La (4 at 2.84 and 2 at 2.86 Å) [octahedron, angles 80 to 100°]", "Ir": "6 La (2 at 2.87 and 4 at 2.89 Å) [octahedron, angles 78 to 102°]", "Pd": "6 La (2 at 2.90, 2 at 2.91 and 2 at 3.23 Å) [octahedron, uneven bonds, angles 76 to 104°]"}, "lowest_mixture_of_other_formulas": [{"formula": "La4Ru", "space_group": "I4_1/amd", "share_of_atoms": 0.347, "formation_energy_eV_per_atom": -0.244, "structure_is_from": "Alexandria"}, {"formula": "LaPd", "space_group": "Cmcm", "share_of_atoms": 0.333, "formation_energy_eV_per_atom": -0.844, "structure_is_from": "the Materials Project"}, {"formula": "La7Ir3", "space_group": "P6_3mc", "share_of_atoms": 0.278, "formation_energy_eV_per_atom": -0.635, "structure_is_from": "the Materials Project"}, {"formula": "La2Ru", "space_group": "Pnma", "share_of_atoms": 0.042, "formation_energy_eV_per_atom": -0.319, "structure_is_from": "OQMD"}], "energy_above_that_mixture_meV_per_atom": 65}, "structure": {"cell": {"a": 6.255, "b": 8.85, "c": 7.065, "beta": 95.27}, "sites": [["La", "2m", 0.3938, 0, 0.2404], ["La", "2n", 0.3951, 0.5, 0.2419], ["La", "4o", 0.1126, 0.2461, 0.7715], ["Ru", "1a", 0, 0, 0], ["Ir", "1b", 0, 0.5, 0], ["Pd", "2l", 0.5, 0.2504, 0.5]], "relaxed_in": "r²SCAN", "before_relaxation": {"source": "a calculated one from the Alexandria database", "space_group": "P2/m", "cell": {"a": 6.847, "b": 8.543, "c": 6.903, "beta": 91.48}, "sites": [["La", "2m", 0.3408, 0, 0.242], ["La", "2n", 0.3439, 0.5, 0.2443], ["La", "4o", 0.1559, 0.2464, 0.7723], ["Ru", "1a", 0, 0, 0], ["Ir", "1b", 0, 0.5, 0], ["Pd", "2l", 0.5, 0.2493, 0.5]]}}, "notes_on_the_results": {"notes": ["The formation energy is relative to double hcp La, hcp Ru, fcc Ir and fcc Pd (ferromagnetic in r²SCAN, unlike the real metal; the moments lower that metal by about 10 meV per Pd atom).", "No lower state came from starting with parallel or opposed spins."]}, "run_times": {"relaxation_and_ground_state": ["The learned potential PET-MAD, first guess at the structure, which DFT may not use (12 atoms): 23 s on 4 vCPUs (AMD EPYC).", "r²SCAN single point, 2 runs (12 atoms): 29 s (90 k-points, light settings) and 2.2 min (36 k-points, spin-polarised) on 4 vCPUs (Intel Xeon).", "r²SCAN single point, 19 runs (12 atoms): from 10 s (224 k-points) to 86 s (90 k-points, spin-polarised, light settings) on 16 vCPUs, summing to 8.9 min.", "r²SCAN relaxation, 2 runs (12 atoms): 22 s (108 k-points, 3 steps) and 41 s (96 k-points, 12 steps) on 16 vCPUs.", "r²SCAN single point with band energies (12 atoms, 120 k-points, bands at 204 k-points): 46 s on 16 vCPUs (Intel Xeon).", "r²SCAN single point with density of states (12 atoms, 60 k-points, 480-point k-mesh for the density of states): 30 s on 16 vCPUs (Intel Xeon).", "r²SCAN+SOC single point with density of states (12 atoms, 60 k-points, 480-point k-mesh for the density of states): 4.5 min on 16 vCPUs (Intel Xeon).", "Together these used 4.4 vCPU-hours."]}}